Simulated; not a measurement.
{"formula": "Na2Mn(SeO4)2·2H2O", "space_group": "P2_1/c", "property": "refractive index and optical absorption", "method": {"name": "r²SCAN+U by independent particles, moved to HSE06's gap, without excitons, local fields, phonons or spin–orbit coupling", "program": "dft", "known_error": "We have no test on magnets, and in our tests on 54 other crystals with direct gaps over 1.2 eV, it missed the refractive index measured below the gap by 3% on average."}, "notes": ["In a magnet one shift for all transitions is crude, and those within an ion's own shell, which colour many such crystals, are missing.", "The onsets share the error of HSE06's gap. We have no test on such salts of divalent manganese, and in our tests on ten ionic halides without moments, to which it gave 4 to 6 eV, HSE06 was 1.1 to 2.6 eV narrower than the measured band gap.", "The remaining notes are on the crystal's structure and ground state.", "In our tests on oxides of divalent Mn or Ni, the gap in r²SCAN with a U was mostly too narrow, by up to 1.8 eV.", "r²SCAN+U can choose the wrong magnetic order, or give one to a crystal that really has none."], "structure": {"cell": {"a": 5.861, "b": 13.244, "c": 5.719, "beta": 106}, "sites": [["Na", "4e", 0.4267, 0.1234, 0.7658], ["Mn", "2a", 0, 0, 0], ["H", "4e", 0.0978, 0.2048, 0.0004], ["H", "4e", 0.3058, 0.154, 0.1915], ["Se", "4e", 0.2283, 0.6186, 0.067], ["O", "4e", 0.0316, 0.1729, 0.4969], ["O", "4e", 0.1883, 0.1411, 0.0346], ["O", "4e", 0.2413, 0.5392, 0.8462], ["O", "4e", 0.2773, 0.5539, 0.3248], ["O", "4e", 0.4458, 0.6995, 0.0855]], "relaxed_in": "r²SCAN+U (U = 1.7 eV on Mn)", "starting_structure": "a measured one from the Crystallography Open Database"}, "values": {"refractive_index_at_long_wavelengths": 1.66, "electronic_permittivity": 2.74, "refractive_index_at_589_nm": 1.68, "refractive_index_at_589_nm_by_polarisation": {"along b": 1.67, "at 35° from c": 1.67, "at 51° from a": 1.69}, "birefringence_at_long_wavelengths": 0.02, "birefringence_at_589_nm": 0.021, "abbe_number": 48, "onset_of_direct_absorption_at_1_per_μm_eV": 4.89, "onset_above_band_gap_eV": 0.8, "onset_of_direct_absorption_at_10_per_μm_eV": 5.47, "direct_absorption_at_589_nm_per_μm": 0, "efficiency_of_an_ideal_solar_cell_0.5_μm_thick_by_direct_absorption_percent": 0.0}, "ground_state": {"method": "r²SCAN+U", "program": "dft", "energy_above_hull_meV_per_atom": 1, "magnetic_order": "antiferromagnetic"}, "notes_on_the_results": {"notes": ["Every transition is moved up by 1.15 eV, which makes the least direct gap 4.13 eV, as in HSE06. The band gap in HSE06 is 4.10 eV, and without phonons nothing is absorbed between the two.", "The transition across r²SCAN+U's least direct gap is forbidden or nearly so: its Kane energy 2|p|²/m is under 0.01 eV. The first transition at that point whose mean Kane energy is 1 eV or more lies 2.38 eV higher.", "Direct absorption that is under 1 per μm, but can still matter in a thick piece, begins at the least direct gap of 4.13 eV.", "Some polarisation reaches 1 per μm at 4.69 eV, and at 5.10 eV all of them do, a spread of 0.41 eV. The first polarisation lies nearly perpendicular to the ab plane and the last nearly perpendicular to the bc plane, 88° apart.", "Up to 11 eV, the mean ε₂, smoothed, has peaks of 0.60 at 5.7 eV, 2.1 at 8.3 eV and 3.1 at 10.2 eV."]}, "run_times": {"this_property": ["HSE06 single point with band energies (76 atoms, 8 k-points, bands at 4 k-points, spin-polarised): 3.0 min on 32 vCPUs (AMD EPYC).", "r²SCAN+U single point with independent-particle optics, 2 runs (76 atoms, 63 k-points, spin-polarised): 10 min (1 k-point for the optics, 130 empty bands) and 2.4 h (217 empty bands) on 16 vCPUs (AMD EPYC).", "Together these used 42 vCPU-hours."]}}